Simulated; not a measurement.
{"formula": "Ca2CoWO6", "space_group": "P2_1/c", "property": "a calculation that gave no result", "of": {"calculation": "magnetocrystalline anisotropy", "settings": {"functional": "r2SCAN", "self-consistent": false}}, "method": {"name": "magnetocrystalline anisotropy, for the crystal as relaxed in r²SCAN+U (U = 2.3 eV on Co and 3 eV on W)", "program": "dft"}, "notes": ["The remaining notes are on the crystal's structure and ground state.", "In our tests on oxides, the gap in r²SCAN with a U missed measured ones by 0.5 eV on average, and was about as often too wide as too narrow.", "r²SCAN+U can choose the wrong magnetic order, or give one to a crystal that really has none."], "structure": {"cell": {"a": 5.405, "b": 5.59, "c": 9.392, "beta": 124.8}, "sites": [["Ca", "4e", 0.2336, 0.0555, 0.7474], ["Co", "2a", 0, 0, 0], ["W", "2d", 0.5, 0, 0.5], ["O", "4e", 0.1677, 0.1923, 0.4549], ["O", "4e", 0.2596, 0.7172, 0.4469], ["O", "4e", 0.3555, 0.0317, 0.2608]], "relaxed_in": "r²SCAN+U (U = 2.3 eV on Co and 3 eV on W)", "starting_structure": "a measured one from the Crystallography Open Database"}, "ground_state": {"method": "r²SCAN+U", "program": "dft", "energy_above_hull_meV_per_atom": 0, "magnetic_order": "antiferromagnetic"}, "notes_on_the_results": {"notes": ["The anisotropy is not settled, since the spins' response to spin–orbit coupling comes out unstable. An unstable response may be the method's fault, or the calculated collinear order may be no minimum."]}, "run_times": {"this_calculation": ["r²SCAN single point with force-theorem magnetic anisotropy, stopped by an error, 3 runs (40 atoms, 24 k-points, spin-polarised): 69 s to 3.4 min each on 16 vCPUs (AMD EPYC), summing to 7.3 min."]}}